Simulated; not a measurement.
{"formula": "VRu3P2", "space_group": "Pmc2_1", "property": "magnetic ground state among collinear orders", "method": {"name": "r²SCAN", "program": "dft", "known_error": "On metals of V to Ni other than oxides and halides in our tests, it told rightly whether a magnet has a net moment or is an antiferromagnet in 82 of 96, made strong magnets' net moments 14% too large on average, and gave moments to 13 of 22 that have no magnetic order. Its competing phases and elements may have used one too. Put on one zero, their energies agreed within 0.13 meV per atom in nine of ten, but about one magnetic run in fifty ended in another state."}, "notes": ["The moments are spins alone, and a site's is that within a sphere whose radius is about 0.4 of its atom's shortest bond.", "A label such as Ru3 counts that element's sites, in the structure's order.", "Plain r²SCAN's moments in the antiferromagnetic metals that we tested were about right where the measured ones are large, but 1 to 2 μB too high where those are about 2 μB or less. Plain r²SCAN also gives moments, small or large, to many metals that have no magnetic order."], "caution": "Some of these results are doubtful; see the notes after them.", "values": {"magnetic_order": "antiferromagnetic", "kind_of_order_is_decided_in_this_method": true, "net_moment_μB_per_formula_unit": 0.0, "site_moments_μB": {"V": [1.4, -1.4], "Ru3": [0.2, -0.2]}, "list_of_orders": [{"order": "the ground state's order (spins opposed in all of the V–V pairs at 3.28 Å, none at 3.79 Å, all at 6.38 Å and none at 6.77 Å)", "energy_meV_per_magnetic_atom": -27}, {"order": "spins opposed in half of the V–V pairs at 3.28 Å, none at 3.79 Å, half at 6.38 Å and none at 6.77 Å", "energy_meV_per_magnetic_atom": -15.0}, {"order": "spins opposed in all of the V–V pairs at 3.28 Å, none at 3.79 Å, none at 6.38 Å and all at 6.77 Å", "energy_meV_per_magnetic_atom": -13.9}, {"order": "spins opposed in half of the V–V pairs at 3.28 Å, none at 3.79 Å, half at 6.38 Å and all at 6.77 Å", "energy_meV_per_magnetic_atom": -9.7}, {"order": "parallel spins", "energy_meV_per_magnetic_atom": 0}]}, "structure": {"cell": {"a": 3.795, "b": 6.778, "c": 6.113}, "sites": [["V", "2a", 0, 0.0857, 0], ["Ru", "2a", 0, 0.3188, 0.3756], ["Ru", "2b", 0.5, 0.1878, 0.6694], ["Ru", "2b", 0.5, 0.4057, 0.0533], ["P", "2a", 0, 0.3684, 0.7546], ["P", "2b", 0.5, 0.1324, 0.2863]], "relaxed_in": "r²SCAN", "starting_structure": "a calculated one from the Alexandria database"}, "ground_state": {"method": "r²SCAN", "program": "dft", "energy_above_hull_meV_per_atom": 0}, "notes_on_the_results": {"notes": ["By their coarse meshes of k-points, the list's energies can be several meV off.", "Spins are opposed in all of the V–V pairs at 3.27 Å and in none at 3.79 Å. The spins form alternating (001) layers, 3.1 Å apart.", "This is the lowest state found from 14 collinear starts. The list's distances and energies, per V, are from rougher runs with fewer k-points, on the structure relaxed from parallel spins. With the two compared states relaxed and with the full k-points, this state lies 29 meV per V below parallel spins. The list leaves out further states, from +2.8 up."]}}